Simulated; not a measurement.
{"material": "amorphous Zr₅₀Pt₃₅P₁₅", "nominal_atomic_percent": {"P": 15.0, "Pt": 35.0, "Zr": 50.0}, "how_its_cells_were_made": "The learned potential PET-MAD-S 1.6 cooled 6 melts of about 100 atoms (starting temperature 2600 to 3000 K) at 29 to 32 K/ps, with its pressure corrected to DFT's, to 45% of their starting temperature, and then to 300 K in a few ps. VASP, in r²SCAN at one k-point, without spin, then relaxed each glass's atoms and volume at 0 K. So fast a quench leaves more disorder than a real glass has, and the composition may really crystallise or unmix.", "cell": "Number 5 of 6. One cell's values scatter about the glass's.", "atoms_in_the_cell": {"P": 14, "Pt": 34, "Zr": 48}, "structure": {"method": "A learned potential's quench, relaxed in r²SCAN by VASP.", "cubic_cell_side_angstrom": 12.216, "positions_angstrom": {"P": [[8.77, 10.09, 9.27], [11.19, 8.82, 5.42], [4.87, 1.08, 3.85], [6.24, 8.52, 3.76], [1.97, 2.27, 8.99], [7.83, 0.5, 1.26], [6.36, 0.78, 9.53], [7.56, 12.08, 6.07], [10.7, 5.99, 4.37], [3.39, 3.98, 12.11], [8.91, 4.12, 7.36], [1.07, 9.89, 10.21], [2.78, 11.78, 6.0], [3.08, 0.4, 0.28]], "Pt": [[12.08, 3.14, 1.65], [4.86, 5.36, 1.98], [9.03, 11.18, 4.19], [2.14, 7.25, 6.78], [9.86, 2.85, 3.24], [11.13, 1.02, 11.72], [7.59, 2.3, 6.34], [6.45, 6.1, 5.11], [6.22, 8.61, 6.29], [8.64, 5.56, 0.05], [11.23, 3.72, 7.02], [5.96, 9.49, 0.04], [0.22, 1.3, 3.74], [10.15, 10.5, 0.33], [2.06, 8.59, 12.09], [11.96, 6.19, 9.57], [7.27, 3.99, 2.44], [6.63, 1.78, 11.74], [5.09, 8.21, 9.41], [2.81, 9.63, 4.73], [2.54, 4.85, 5.48], [2.91, 2.55, 4.07], [3.98, 3.4, 7.75], [11.36, 12.16, 7.5], [9.96, 8.12, 8.93], [1.4, 9.68, 2.4], [4.36, 11.84, 8.9], [6.61, 5.98, 9.76], [3.8, 5.22, 10.07], [8.99, 2.43, 10.17], [2.71, 7.04, 1.97], [11.28, 4.03, 11.34], [0.1, 7.37, 1.5], [9.45, 7.97, 1.25]], "Zr": [[1.71, 11.87, 8.59], [6.61, 3.35, 8.72], [3.77, 10.36, 10.98], [7.96, 8.11, 11.06], [4.0, 7.03, 4.43], [4.62, 6.12, 7.55], [5.0, 0.99, 6.66], [5.2, 3.75, 5.1], [4.15, 1.99, 10.46], [8.68, 0.53, 8.39], [7.73, 10.05, 2.06], [1.41, 1.83, 6.37], [10.23, 1.34, 5.53], [3.64, 9.49, 7.25], [1.23, 5.59, 11.81], [8.79, 7.84, 4.48], [1.34, 2.31, 11.78], [9.07, 2.84, 0.61], [7.82, 11.44, 11.26], [7.42, 1.37, 3.68], [4.73, 2.61, 1.75], [4.5, 7.13, 11.96], [5.59, 10.85, 4.7], [2.22, 4.44, 2.38], [7.07, 6.79, 2.0], [8.57, 4.53, 4.86], [10.39, 0.39, 2.18], [5.36, 12.0, 1.44], [10.93, 9.54, 2.83], [0.79, 7.4, 4.27], [0.24, 9.04, 7.76], [0.77, 11.23, 0.32], [7.82, 6.79, 7.45], [4.18, 9.31, 2.22], [1.5, 4.82, 8.07], [11.53, 2.24, 9.15], [6.22, 4.43, 11.88], [11.4, 8.23, 11.36], [9.34, 9.99, 6.67], [2.55, 12.17, 3.04], [10.99, 11.15, 9.98], [6.45, 10.27, 8.37], [0.29, 11.14, 5.15], [10.63, 5.46, 1.88], [10.9, 6.48, 6.87], [9.34, 5.14, 9.72], [0.04, 3.94, 4.54], [2.34, 7.55, 9.56]]}}, "density": {"method": "The volume that VASP's r²SCAN gave after the learned potential's quench.", "known_error": "Against 31 measured amorphous metals it was 3% high on average, and its root-mean-square error in a change was 9%.", "g_per_cm3": 10.4}, "resistivity": {"method": "Calculated by the Kubo–Greenwood formula, in r²SCAN without spin, by our plane-wave PAW DFT code, at 500 eV on a shifted 3×3×3 mesh. The formula's delta function is broadened to a half-width of 0.1 eV at 1/e of its height. The conductivity is averaged over the axes. The structure is VASP's relaxed one, with no thermal motion, so the temperature enters only by the Fermi function. Spin–orbit coupling, localisation beyond the cell, and a real sample's impurities, voids and surfaces are left out.", "known_error": "It narrowly missed our bar on 93 measured amorphous metals with under 40% of Mn, Fe and Co. It was about 10% low on average, and the root-mean-square error of the logarithm was 26% (32% among films), against 53% for one constant. By a split made afterwards, the 71 that are based on transition metals give 21% against 28%, with 83% of clearly different pairs in the right order, where our bar is 85%. All ten that measure over 300 µΩ cm came out at 0.4 to 0.7 of that. Only one of the 93 held nitrogen, and none was a boride or phosphide of an early transition metal.", "cautions": ["Some of these results are doubtful; see the notes after them."], "at_300_k_microohm_cm": 212.0, "at_other_broadenings_microohm_cm": {"0.05 eV": 235.0, "0.2 eV": 207.0, "0.4 eV": 198.0}, "notes_on_the_results": {"cautions": ["In this cell, the program found no broadening at which the conductivity is level at 300 K.", "The ten checked alloys that were calculated at over 200 µΩ cm came out at 0.5 to 1.4 of their measured values, and mostly too low."]}}, "density_of_states": {"method": "Our sums over the same levels, in r²SCAN without spin, by our plane-wave PAW DFT code, each broadened by exp(−x²/s²) with s = 0.15 eV, and counting both spins.", "known_error": "It wasn't checked against measurements. A measured Sommerfeld coefficient is larger than the bare one, by the electrons' coupling to vibrations and spins.", "at_the_fermi_level_per_ev_and_atom": 0.65}, "run_times": ["r²SCAN ground state and Kubo–Greenwood sums in our DFT code (96 atoms): 298 s on 16 vCPUs (AMD EPYC)."]}